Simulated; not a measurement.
{"formula": "NaTlRaO3", "space_group": "C2/c", "property": "spin–orbit splittings at the band edges", "method": {"name": "r²SCAN with spin–orbit coupling", "program": "dft", "known_error": "In our tests on 11 semiconductors with no atom heavier than tellurium, r²SCAN's split-off energies were typically 5% under the measured ones (in Carrier and Wei, arXiv:cond-mat/0403409), while its gaps are usually too narrow, and its spin splittings have had only one test against measurement (Sakano et al., arXiv:1205.3005)."}, "notes": ["The bands, and so the gap, were made self-consistent with spin–orbit coupling, with no atom moved.", "The crystal has an inversion, which with time reversal keeps every level twofold, so no band's spins are split.", "Coordinates of k are in the reciprocal axes of the conventional cell.", "The remaining notes are on the crystal's structure and ground state.", "Nearly all the compounds of Ra from which the hull is built are copies of like elements' compounds, so a missing competing phase is likelier than usual.", "The gap in r²SCAN is typically 20 to 30% too narrow, by our tests."], "structure": {"cell": {"a": 5.938, "b": 11.818, "c": 5.96, "beta": 103.17}, "sites": [["Na", "4e", 0, 0.0614, 0.25], ["Tl", "4e", 0, 0.4402, 0.25], ["Ra", "4e", 0, 0.7547, 0.25], ["O", "4e", 0, 0.2578, 0.25], ["O", "8f", 0.2338, 0.4425, 0.9899]], "relaxed_in": "r²SCAN", "starting_structure": "a guess, made by putting other elements into another crystal's structure, with its cell estimated from like compounds, by learned potentials and a fit to DFT's volumes"}, "values": {"r²SCAN_gap_without_the_coupling_eV": 1.44, "r²SCAN_gap_with_the_coupling_eV": 1.42, "valence_top_at": "near k = (0.15, 0, 0.01)", "conduction_bottom_at": "Γ", "valence_spin_splitting_meV": 0, "valence_spin_splitting_coefficient_α_eV_Å": 0, "conduction_spin_splitting_meV": 0, "conduction_spin_splitting_coefficient_α_eV_Å": 0}, "ground_state": {"method": "r²SCAN", "program": "dft", "energy_above_hull_meV_per_atom": 0, "magnetic_order": "none"}, "notes_on_the_results": {"notes": ["Without the coupling, neither edge is a threefold level that lies clear of the other bands, so no split-off energy is given."]}, "run_times": {"this_property": ["r²SCAN+SOC single point with band energies (12 atoms, 45 k-points, with a search for the band edges over many further k-points): 2.8 min on 16 vCPUs (Intel Xeon)."]}}